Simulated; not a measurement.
{"material": "amorphous Ga₃₉In₃₉Zn₂₂ oxide", "nominal_atomic_percent": {"Ga": 16.32, "In": 16.32, "O": 58.16, "Zn": 9.21}, "how_its_cells_were_made": "The learned potential PET-MAD-S 1.6 cooled 6 melts of about 98 atoms (starting temperature 3200 to 3900 K) at 73 to 210 K/ps, with its pressure corrected to DFT's, to 45% of their starting temperature, and then to 300 K in a few ps. VASP, in r²SCAN+rVV10 without spin, then relaxed each glass's atoms and volume at 0 K. Springs kept the hot anions from pairing. So fast a quench leaves more disorder than a real glass has, and the composition may really crystallise or unmix.", "cells": 6, "density": {"method": "The volume that VASP's r²SCAN+rVV10 gave after the learned potential's quench.", "known_error": "It was 4% from the measured density (root mean square) in 45 oxide glasses and dense films.", "g_per_cm3": 5.98}, "thermal_conductivity": {"method": "Calculated by the harmonic theory of Allen and Feldman, in r²SCAN+rVV10 without spin, by our plane-wave PAW DFT code. That relaxed each cell's atoms again at its volume, to 0.003 eV/Å, and found its force constants by perturbation theory, at 500 eV and Γ. They were interpolated to 4×4×4 wavevectors, with the long-ranged forces of the Born charges. A mode's diffusivity sums its couplings to the others by the heat flux, and we gave that sum's delta function a Gaussian's standard deviation of 0.99 to 1 meV, which is four spacings of the lower half of the modes. The modes have Bose–Einstein statistics, and the structure is frozen at every temperature. Anharmonicity, the long free paths of sound waves, any electrons' heat and a film's interfaces are left out.", "known_error": "It usually reads low, and it failed its check on films. For about 55 bulk oxide glasses at room temperature, it gave a median 0.8 of the measured value, and 0.65 to 1.1 for eight in ten. About a quarter of those were measured as diffusivities, which we multiplied by our own heat capacities. For 19 oxide and nitride films the median was 0.8 too, but that range was 0.5 to 1.6, and it predicted the changes between one laboratory's films no better than assuming none. In–Zn and In–Ga–Zn oxides read 0.45 to 0.75, and no oxide of Hf or Zr could be checked. Other temperatures are nearly unchecked, and the cold values can be much lower still, as Si₃N₄'s was at 100 K.", "numerical_tests": "In tests on three to fourteen oxide cells each, other k-points, a higher cutoff or HSE06 moved the value at 300 K by under 2%. Twice the atoms moved Al₂O₃'s by 2%, and SiO₂'s by −1 ± 8%. VASP's force constants, with our own sum, agreed within 3% in two cells.", "cautions": ["Some of these results are doubtful; see the notes after them."], "at_300_k_w_per_m_k": 0.779, "its_standard_error_over_the_cells": 0.01, "by_cell_at_300_k_w_per_m_k": {"1": 0.839, "2": 0.778, "3": 0.743, "4": 0.762, "5": 0.755, "6": 0.8}, "thermal_diffusivity_at_300_k_mm2_per_s": 0.306, "by_temperature_w_per_m_k": {"100 K": 0.451, "150 K": 0.585, "200 K": 0.675, "250 K": 0.737, "300 K": 0.779, "400 K": 0.831, "500 K": 0.859, "600 K": 0.876}, "notes_on_the_results": {"cautions": ["In cells 1 and 2, the Bragg reflections are near or over our limit for a glass, so there may be some crystalline order."]}}, "minimum_thermal_conductivity": {"method": "Cahill and Pohl's formula, for comparison, with the speeds of sound from Voigt's averages of VASP's r²SCAN+rVV10 elastic constants. For those a learned potential proposed how the ions follow a strain.", "known_error": "For about 75 oxides and nitrides, the value at 300 K was a median 1.0 times the measured one, and 0.7 to 1.6 for eight in ten. Such cells' Young's moduli average about a fifth under the measured ones, so the speeds are probably a tenth low.", "longitudinal_and_transverse_speeds_km_per_s": [5.11, 2.56], "at_300_k_w_per_m_k": 0.94, "at_high_temperature_w_per_m_k": 1.0}, "thermodynamics": {"method": "Our harmonic sums over the same r²SCAN+rVV10 modes of our DFT code, at constant volume.", "known_error": "They weren't checked against measurements. They leave out anharmonicity, expansion, the glass transition and the configurational entropy.", "heat_capacity_j_per_g_k": {"100 K": 0.193, "150 K": 0.278, "200 K": 0.343, "250 K": 0.391, "300 K": 0.426, "400 K": 0.47, "500 K": 0.495, "600 K": 0.51}, "vibrational_entropy_at_300_k_j_per_k_and_mole_of_atoms": 21.6, "zero_point_energy_mev_per_atom": 63.8}, "vibrations": {"method": "Our sums over the same harmonic r²SCAN+rVV10 modes and Allen–Feldman diffusivities of our DFT code, with the cells pooled. A participation ratio is 1 where all atoms share a mode's energy equally.", "known_error": "They weren't checked against measurements. In four cells of various glasses, VASP's wavenumbers agreed within about 5 cm⁻¹ (root mean square). So small a cell describes the lowest band poorly, and overstates a localised mode's participation ratio.", "columns": ["per cent of the modes", "their mean diffusivity in mm²/s", "per cent of the conductivity at 300 K", "their mean participation ratio at Γ", "per cent of the infrared intensity at Γ, by the Born charges of every cell"], "by_wavenumber_per_cm": {"0 to 50": [1.8, 0.842, 6.2, 0.17, 0.2], "50 to 100": [9.2, 0.466, 17.8, 0.29, 1.2], "100 to 150": [12.0, 0.404, 19.9, 0.34, 2.2], "150 to 200": [10.2, 0.37, 15.0, 0.38, 3.9], "200 to 250": [9.0, 0.297, 10.3, 0.4, 5.7], "250 to 300": [7.7, 0.213, 6.0, 0.39, 6.3], "300 to 350": [6.6, 0.193, 4.4, 0.31, 8.8], "350 to 400": [5.3, 0.194, 3.3, 0.24, 10.0], "400 to 450": [5.2, 0.211, 3.3, 0.21, 14.6], "450 to 500": [5.9, 0.233, 3.8, 0.23, 14.2], "500 to 550": [6.0, 0.226, 3.5, 0.23, 9.9], "550 to 600": [5.5, 0.208, 2.7, 0.2, 6.9], "600 to 650": [5.4, 0.167, 1.9, 0.18, 6.3], "650 to 700": [4.5, 0.142, 1.2, 0.14, 4.6], "700 to 750": [3.6, 0.091, 0.5, 0.09, 3.2], "750 to 800": [1.6, 0.043, 0.1, 0.04, 1.4], "800 to 850": [0.5, 0.011, 0.0, 0.02, 0.5]}}, "dielectric_response": {"method": "Perturbation theory in r²SCAN+rVV10 by our DFT code, on a shifted 2×2×2 mesh, with the ions' part from the harmonic modes at Γ. One soft mode can dominate that part in a cell, so these are medians over every cell.", "known_error": "These weren't themselves checked against measurements. In 356 oxide cells both constants were a median 2% above those of a method in VASP, whose static constant erred by about 25% against measured oxides. That one was 1.6 to 1.8 times too high for five of nine films with much La or Zr, and only 0.4 to 0.6 of the four highest measured constants, those of Nb₂O₅, SrTa₂O₆, LaLuO₃ and a bismuth borate.", "electronic_dielectric_constant": 4.09, "static_dielectric_constant": 14.0, "mean_born_charges_e": {"Ga": 2.89, "In": 3.23, "O": -2.06, "Zn": 2.16}}, "notes_on_the_results": {"remarks": ["1 of the 6 melts showed Bragg peaks at first, and ended amorphous only when cooled again, faster."]}, "run_times": ["r²SCAN+rVV10 relaxation, perturbation theory with a field and Allen–Feldman sums in our DFT code, 6 runs (98 atoms): 553 to 763 s each on 16 vCPUs (AMD EPYC)."]}